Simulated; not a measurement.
{"formula": "Li3Rh2Zn", "space_group": "Fddd", "property": "orbital make-up of the electronic states", "method": {"name": "r²SCAN, with Löwdin's projections of the states", "program": "our DFT code", "known_error": "In our tests on 61 crystals, our DFT code and VASP agreed within 0.05 eV on a centre and 1 point on a share nine times in ten, but another choice of orbitals often changes a share by 10 to 60% of itself, and typically moves a centre by 0.1 eV, or by 0.3 for an early metal's d and 0.7 for a metal's p."}, "notes": ["Our DFT code projects the states on free atoms' orbitals, made orthogonal by Löwdin's method, and our own script averages over energy, so counts and shares are approximate.", "A shell's centre is the mean energy of the middle 80% of its filled states, over all its element's atoms, and its marks are the means around their 10% and 90% points. Its count includes its share of the bonds, so a formally empty shell has one too.", "In our tests against measurement (in arXiv:1505.05245 and arXiv:2007.11150), r²SCAN put the d states of Zn and Cd 1.6 to 3.2 eV too high.", "Energies are from the Fermi level, and states are counted down to −12 eV, or −17 for Zn 3d. A shell may have gaps between its marks, so its centre is a mean and needn't be a level. Weight in a distant band can pull a mark far out, and the centre too.", "Densities of states are of both spins, and are converged to about 5%, except beside narrow peaks and in dips. Those at the Fermi level are averaged over about 0.1 eV, so beside a steep edge they take in its tail.", "The rest of the states lies in shells that aren't named, such as most elements' outer s, or in no orbital, as between the atoms. Most metals' empty p shells aren't projected on, so their neighbours' counts and shares take in part of that weight."], "structure": {"origin_choice": 2, "cell": {"a": 5.565, "b": 7.049, "c": 16.305}, "sites": [["Li", "8a", 0.125, 0.125, 0.125], ["Li", "16g", 0.125, 0.125, 0.2946], ["Rh", "16g", 0.125, 0.125, 0.4647], ["Zn", "8b", 0.125, 0.125, 0.625]], "relaxed_in": "r²SCAN", "starting_structure": "a calculated one from the Alexandria database"}, "values": {"filled_shells": {"Rh 4d": {"electrons_per_atom": 8.7, "centre_eV": -2.18, "lower_mark_eV": -3.8, "upper_mark_eV": -0.7}, "Zn 3d": {"electrons_per_atom": 10.0, "centre_eV": -7.21, "lower_mark_eV": -7.3, "upper_mark_eV": -7.1}}, "states_at_the_fermi_level_per_eV_per_atom": 0.38, "mean_states_per_eV_per_atom_in_ranges_from_the_fermi_level": {"−1.5 to 0 eV": 0.71, "−0.3 to 0 eV": 0.5, "0 to 0.3 eV": 0.45, "0 to 1.5 eV": 0.36}, "shares_at_the_fermi_level_percent": {"Rh 4d": 66, "Zn 3d": 1, "the rest": 34}, "states_at_the_fermi_level_per_eV_per_atom_of_its_element": {"Rh 4d": 0.75, "Zn 3d": 0.013}}, "ground_state": {"method": "r²SCAN", "program": "our DFT code", "energy_above_hull_meV_per_atom": 27, "magnetic_order": "none"}, "notes_on_the_results": {"notes": ["Within 1.5 eV of the Fermi level the density of states, per eV and atom and averaged over about 0.1 eV, is highest (1.18) at −1.25 eV. Within 1.5 eV of the Fermi level it is lowest (0.28) at +0.40 eV."]}, "run_times": {"this_property": ["Our DFT code, r²SCAN single point with density of states (12 atoms, 9×9×9 k-mesh, 16×16×16 k-mesh for the density of states): 59 s on 16 vCPUs (Intel Xeon)."]}}